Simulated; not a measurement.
{"formula": "AgBiIn4S8", "space_group": "R3m", "property": "Bader charges", "method": {"name": "r²SCAN, with Bader's analysis of the density", "program": "our DFT code", "known_error": "In our tests on over 100 crystals, our DFT code's and VASP's mean charges of an element differed by 0.01 e in the median, and by about 0.3 e at most, in perchlorates, where our DFT code's match a calculation with all the electrons."}, "notes": ["Sites are numbered by element in the order of the structure's list, and are given only where an element's atoms differ by 0.05 e or more.", "A Bader charge is not an oxidation state: in a salt it's usually smaller, and in an alloy it also counts how the atoms share the space.", "Our own script averages the atoms' charges, and gives any maximum of the density on a bond between two like atoms of a non-metal or metalloid to those atoms.", "The values leave out spin–orbit coupling.", "The remaining notes are on the crystal's structure and ground state.", "r²SCAN puts Cu's and Ag's filled d levels too high, so such a compound's gap is typically 0.6 to 1.1 eV too narrow, and can close."], "structure": {"cell": {"a": 7.782, "c": 19.203}, "sites": [["Ag", "3a", 0, 0, 0], ["Bi", "3a", 0, 0, 0.3663], ["In", "3a", 0, 0, 0.7494], ["In", "9b", 0.1595, 0.8405, 0.2069], ["S", "3a", 0, 0, 0.1308], ["S", "3a", 0, 0, 0.6152], ["S", "9b", 0.1611, 0.8389, 0.4648], ["S", "9b", 0.1732, 0.8268, 0.9487]], "relaxed_in": "r²SCAN", "starting_structure": "a calculated one from the Alexandria database"}, "values": {"mean_charges_e": {"Ag": 0.47, "Bi": 1.39, "In": 1.43, "S": -0.95}, "charges_of_unlike_sites_e": {"In1": 1.39, "In2": 1.45}, "mean_basin_volumes_Å3": {"Ag": 23.2, "Bi": 21.3, "In": 16.6, "S": 28.1}}, "ground_state": {"method": "r²SCAN", "program": "our DFT code", "energy_above_hull_meV_per_atom": 22, "magnetic_order": "none"}, "run_times": {"this_property": ["Our DFT code, r²SCAN single point with Bader charges (14 atoms, 5×5×5 k-mesh): 24 s on 4 vCPUs (AMD EPYC)."]}}